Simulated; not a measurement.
{"formula": "CsGdCdSe3", "space_group": "Cmcm", "property": "the f ion's valence, multiplet and levels, and the gap that they leave", "method": {"name": "the Hubbard-I limit, starting from the crystal as relaxed in r²SCAN+rVV10", "program": "Elk 10.2.4; Quantum ESPRESSO 7.5 for the free ion's tabulated level and orbital", "run_in": "PBEsol", "as_run": ["Hubbard-I limit, from all-electron PBEsol without spin in Elk, with Gd's 4f electrons held in its core. The model omits their mixing with the bands, and their crystal field. The count is changed on every Gd at once, so a dilute one's levels may differ."], "by_quantity": ["effective moment of the f ion: the free ion's multiplets, at 300 K", "position of the lowest empty 4f level, valence of the f ion: Hubbard-I limit"], "in_general": "All-electron PBEsol holds the f electrons in the core. Half an electron more or fewer gives the energy to gain or lose one. The free ion's multiplets are added, scaled to the lanthanides' measured spectra and ionisation energies (NIST). Mixing, crystal field and relaxation are left out. The loss energy is within 0.4 eV of EuO's and Ce₂O₃'s measured gaps, the gain energy 1 eV under Eu₂O₃'s (arXiv:1203.6771, cond-mat/0503667). Elk gives the crystal's levels, Quantum ESPRESSO the free ion's level and orbital, and TRIQS its multiplets. Our own scripts integrate the orbital's repulsion, add these up and choose the valence.", "caveats": ["PBEsol puts the filled bands too high.", "The f level, and any gap that it sets, moves by about 0.3 eV with the size of the sphere in which the f electrons are held."]}, "notes": ["Hubbard-I limit, from all-electron PBEsol without spin in Elk, with Gd's 4f electrons held in its core. The model omits their mixing with the bands, and their crystal field. The count is changed on every Gd at once, so a dilute one's levels may differ.", "The free ion's ground multiplet is ⁸S7/2, with g = 1.99 and a saturated moment of 7.0 μB, and the next lies 3.7 eV higher. Its effective moment at 300 K is 7.9 μB."], "values": {"f_ion's_valence_in_the_Hubbard-I_limit": 3, "energy_to_lift_an_f_electron_into_the_empty_bands_in_the_Hubbard-I_limit_in_eV": 9.3, "energy_to_bring_an_electron_from_the_filled_bands_into_the_f_shell_in_the_Hubbard-I_limit_in_eV": 5.6, "gap_in_the_Hubbard-I_limit_where_it_is_zero_or_a_4f_level_sets_it_in_eV": null, "PBEsol_gap_of_the_bands_other_than_f_at_the_valence_in_the_Hubbard-I_limit_in_eV": 2.0, "free_f_ion's_effective_moment_at_300_K_in_μB": 7.9}, "structure": {"cell": {"a": 4.281, "b": 15.797, "c": 11.156}, "sites": [["Cs", "4c", 0, 0.2571, 0.25], ["Gd", "4a", 0, 0, 0], ["Cd", "4c", 0, 0.5423, 0.25], ["Se", "4c", 0, 0.9403, 0.25], ["Se", "8f", 0, 0.3782, 0.5463]], "relaxed_in": "r²SCAN+rVV10", "starting_structure": "a measured one from the Crystallography Open Database"}, "notes_on_the_results": {"notes": ["Gd is trivalent here, with seven 4f electrons. For each Gd, it would cost 9.3 eV to lift one into the empty bands and 5.6 eV to bring one in from the filled bands.", "With trivalent Gd, the other bands have a gap of 2.0 eV, which PBEsol usually makes 1 to 2 eV too small. PBEsol puts the filled bands too high. With Eu³⁺ filling the cells of 15 hosts, the cost of gaining an electron came out 0.2 to 2 eV under the peak of its charge-transfer absorption in them (Dorenbos, J. Mater. Chem. C 11, 8129, 2023), and least so beside Ti, V or S. The 4f levels lie outside that gap, though they may lie just inside the true one.", "Before rounding, the two costs add up to 14.8 eV. Of that, 2.0 eV is the bands' gap, and +5.1 eV comes from Hund's rules and spin–orbit coupling. The other 7.8 eV is mostly the screened repulsion U between evenly spread 4f electrons, and partly the Fermi level's shift as the other bands fill or empty.", "Leaving the ion in an excited multiplet gives further strong peaks, which cost up to 0.6 eV more in photoemission (for the strongest peak)."]}, "run_times": {"this_calculation": ["Elk, PBEsol all-electron ground state with f electrons in the core, 3 runs (12 atoms): 2.4 to 2.7 min each on 16 vCPUs (AMD EPYC), summing to 7.7 min."]}}